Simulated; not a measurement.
{"series": "Exchange of Cp in MCp3 with H2O, in the gas", "what_changes": "the central atom, M", "about": "These values are gathered from the members' own records, and the series may have further members that aren't given here. A pair of members is compared in the methods that have both. The methods disagree on it if two put it in opposite orders, each by more than any stated margin, and it's otherwise too close to tell if one is within that margin. Signs are counted likewise. A percentage is null where the mean size is within the margin. Agreement between methods doesn't show that they're right.", "quantities": [{"quantity": "the reaction's enthalpy at 298 K, in kJ/mol", "methods_and_checks": ["Single points, in Gaussian bases, on PBE0-D3(BJ) structures, with shared vibrational and spin–orbit terms. CCSD(T) is in a triple-zeta basis, with MP2's correction to quadruple zeta. A member may never have been made. The check that follows covers only the members that are marked as within it. On 30 measured exchange enthalpies (nearly all the mean, per ligand, of replacing all of a centre's halides, methyls or hydrides with HF or water), ωB97M-V is off by a mean of 5 kJ/mol (11%), and passes the marks that were set beforehand."], "members": [{"member": "ScCp3", "ωB97M-V": -35.0, "PBE0-D3(BJ)": -31.6, "r²SCAN-D4": -37.8, "ωB97M(2)": -30.8, "CCSD(T)": -34.2}, {"member": "YCp3", "ωB97M-V": 24.3, "PBE0-D3(BJ)": 25.2, "r²SCAN-D4": 19.3, "ωB97M(2)": 27.2, "CCSD(T)": 25.0}, {"member": "LaCp3", "ωB97M-V": 53.0, "PBE0-D3(BJ)": 53.4, "r²SCAN-D4": 47.2, "ωB97M(2)": 58.0, "CCSD(T)": 56.0}, {"member": "AlCp3", "ωB97M-V": -81.0, "PBE0-D3(BJ)": -67.4, "r²SCAN-D4": -76.6, "ωB97M(2)": -76.8, "CCSD(T)": -81.7}, {"member": "GaCp3", "ωB97M-V": -12.5, "PBE0-D3(BJ)": -5.0, "r²SCAN-D4": -12.3, "ωB97M(2)": -10.5, "CCSD(T)": -11.2}, {"member": "InCp3", "ωB97M-V": 18.7, "PBE0-D3(BJ)": 25.9, "r²SCAN-D4": 19.4, "ωB97M(2)": 21.2, "CCSD(T)": 21.8}], "agreement": {"margin": 4.0, "all methods": {"on_each_member's_sign": {"agree": 6, "disagree": 0}, "on_each_pair's_order": {"agree": 14, "disagree": 0, "too_close_to_tell": 1}}, "PBE0-D3(BJ) against ωB97M-V": {"on_each_member's_sign": {"agree": 6, "disagree": 0}, "on_each_pair's_order": {"agree": 14, "disagree": 0, "too_close_to_tell": 1}, "mean_difference": 5.5, "mean_absolute_difference_as_percent_of_the_mean_size": 14.7, "mean_absolute_difference_in_changes_between_members_as_percent_of_their_mean_size": 10.2}, "r²SCAN-D4 against ωB97M-V": {"on_each_member's_sign": {"agree": 6, "disagree": 0}, "on_each_pair's_order": {"agree": 14, "disagree": 0, "too_close_to_tell": 1}, "mean_difference": -1.38, "mean_absolute_difference_as_percent_of_the_mean_size": 8.4, "mean_absolute_difference_in_changes_between_members_as_percent_of_their_mean_size": 8.1}, "ωB97M(2) against ωB97M-V": {"on_each_member's_sign": {"agree": 6, "disagree": 0}, "on_each_pair's_order": {"agree": 15, "disagree": 0}, "mean_difference": 3.47, "mean_absolute_difference_as_percent_of_the_mean_size": 9.3, "mean_absolute_difference_in_changes_between_members_as_percent_of_their_mean_size": 2.4}, "CCSD(T) against ωB97M-V": {"on_each_member's_sign": {"agree": 6, "disagree": 0}, "on_each_pair's_order": {"agree": 14, "disagree": 0, "too_close_to_tell": 1}, "mean_difference": 1.37, "mean_absolute_difference_as_percent_of_the_mean_size": 4.3, "mean_absolute_difference_in_changes_between_members_as_percent_of_their_mean_size": 3.0}}}, {"quantity": "the saddle point's enthalpy over the separate reactants at 298 K, in kJ/mol", "methods_and_checks": ["Single points, in Gaussian bases, on PBE0-D3(BJ) structures, with shared vibrational and spin–orbit terms. CCSD(T) is in a triple-zeta basis, with MP2's correction to quadruple zeta. A member may never have been made. The check that follows covers only the members that are marked as within it. A check on 9 measured activation energies (of β-hydride elimination from alkyls of B, Al and Ga, and of the decay of SiH4, Si2H6 and GeH4) missed its marks, as only 5 gave a saddle in PBE0. With ωB97M-V added for such saddles, 9 of the same cases give one, and ωB97M-V is off by a mean of 10 kJ/mol (6.3%), and most on Si2H6, whose saddle lies under its products. Its changes between like molecules are 83% off, and too few are clear for a verdict. Any complex of the two reactants isn't calculated here. Where a Lewis acid meets a base such as NH3 or H2O, the barrier from their complex can be higher by 100 kJ/mol or more."], "members": [{"member": "ScCp3", "note": "The saddle lies below the separate reactants, which first bind to each other.", "ωB97M-V": -17.8, "PBE0-D3(BJ)": -25.9, "r²SCAN-D4": -36.2, "ωB97M(2)": -14.2, "CCSD(T)": -15.9}, {"member": "YCp3", "note": "In enthalpy the saddle lies below the separate products, so parting those takes more than this barrier.", "ωB97M-V": 15.5, "PBE0-D3(BJ)": 5.9, "r²SCAN-D4": -6.8, "ωB97M(2)": 18.4, "CCSD(T)": 18.1}, {"member": "LaCp3", "note": "In enthalpy the saddle lies below the separate products, so parting those takes more than this barrier.", "ωB97M-V": 33.9, "PBE0-D3(BJ)": 27.7, "r²SCAN-D4": 12.1, "ωB97M(2)": 36.2, "CCSD(T)": 36.7}, {"member": "AlCp3", "note": "The saddle lies below the separate reactants, which first bind to each other.", "ωB97M-V": -32.8, "PBE0-D3(BJ)": -34.6, "r²SCAN-D4": -46.6, "ωB97M(2)": -29.0, "CCSD(T)": -31.0}, {"member": "GaCp3", "ωB97M-V": 9.4, "PBE0-D3(BJ)": 6.1, "r²SCAN-D4": -4.6, "ωB97M(2)": 12.6, "CCSD(T)": 14.0}, {"member": "InCp3", "note": "In enthalpy the saddle lies below the separate products, so parting those takes more than this barrier.", "ωB97M-V": 15.2, "PBE0-D3(BJ)": 11.5, "r²SCAN-D4": -0.8, "ωB97M(2)": 18.5, "CCSD(T)": 21.2}], "agreement": {"margin": 4.0, "all methods": {"on_each_member's_sign": {"agree": 3, "disagree": 2, "too_close_to_tell": 1}, "on_each_pair's_order": {"agree": 12, "disagree": 0, "too_close_to_tell": 3}}, "PBE0-D3(BJ) against ωB97M-V": {"on_each_member's_sign": {"agree": 6, "disagree": 0}, "on_each_pair's_order": {"agree": 13, "disagree": 0, "too_close_to_tell": 2}, "mean_difference": -5.45, "mean_absolute_difference_as_percent_of_the_mean_size": 26.2, "mean_absolute_difference_in_changes_between_members_as_percent_of_their_mean_size": 12.7}, "r²SCAN-D4 against ωB97M-V": {"on_each_member's_sign": {"agree": 3, "disagree": 2, "too_close_to_tell": 1}, "on_each_pair's_order": {"agree": 12, "disagree": 0, "too_close_to_tell": 3}, "mean_difference": -17.7, "mean_absolute_difference_as_percent_of_the_mean_size": 85.3, "mean_absolute_difference_in_changes_between_members_as_percent_of_their_mean_size": 15.6}, "ωB97M(2) against ωB97M-V": {"on_each_member's_sign": {"agree": 6, "disagree": 0}, "on_each_pair's_order": {"agree": 14, "disagree": 0, "too_close_to_tell": 1}, "mean_difference": 3.18, "mean_absolute_difference_as_percent_of_the_mean_size": 15.3, "mean_absolute_difference_in_changes_between_members_as_percent_of_their_mean_size": 2.2}, "CCSD(T) against ωB97M-V": {"on_each_member's_sign": {"agree": 6, "disagree": 0}, "on_each_pair's_order": {"agree": 14, "disagree": 0, "too_close_to_tell": 1}, "mean_difference": 3.28, "mean_absolute_difference_as_percent_of_the_mean_size": 15.8, "mean_absolute_difference_in_changes_between_members_as_percent_of_their_mean_size": 6.7}}}]}